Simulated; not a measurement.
{"step": "HCO* → CO* + H*", "face": "Ni(111)", "about": "Part of a network of reactions for the thermal atomic layer deposition of Ni on itself. The slab was cut from the crystal at rev-vdW-DF2's lattice (a = 3.497 Å), and is 6.1 Å thick, with its lowest 50% of atoms held. It's a magnet in rev-vdW-DF2, with up to 0.7 μB on an atom, and the learned potentials that proposed its structures take no spin. In rev-vdW-DF2's tests of this slab with Cl, CO and an adatom, a finer k-mesh than the energies' moved an energy of adsorption by up to 0.01 eV (0.8%), a wider cell (where the site was the same) by 0.007 eV (0.4%), and more held layers by 0.01 eV (0.6%), where the percentages are of those energies' mean size. r²SCAN+rVV10 makes the clean slab a stronger magnet than rev-vdW-DF2 does (0.81 μB an atom against 0.65), and can stand apart on it: counted from CH₄ and H₂, it puts a C atom 0.48 eV higher, against at most 0.13 on the pure metals without spin.", "method": "Plane-wave PAW DFT in our DFT code. rev-vdW-DF2 made the structures and vibrations, from starts that learned potentials proposed, and r²SCAN+rVV10, optB88-vdW and RPBE are single points on those structures. optB88-vdW is close kin to rev-vdW-DF2, so their agreement shows little, and RPBE has no dispersion, so it binds large fragments too weakly. A star marks what is adsorbed. Each fragment is alone in its cell on a clean face, where a film that grows is crowded and rough. Energies are electronic, with no zero-point energy unless they say so. The slab is Ni64, with its lowest 32 atoms held, in a cell of 0.85 nm² by 22.5 Å, with a dipole correction. Its k-mesh is 2×2 shifted for structures and 3×3 shifted for energies, which are extrapolated from a Gaussian smearing of 0.2 eV. Each energy had a search for lower electronic states. rev-vdW-DF2's also tested for a magnet, and the other methods have spin only where it found one. Wavenumbers are with the slab held still, so by the reduced mass the stretch of a bond to one of its atoms is too low, by up to about half where that atom is much the lighter. Reactants and products are each at their lowest found, and apart, from runs that aren't among those timed here. Atoms count as bonded within 1.22 times the sum of their covalent radii plus 0.1 Å, and hollows of different stacking aren't told apart.", "search": "The learned potential PET-MAD began 18 scans and 40 guesses with the bonds half made, and refined the lowest, which it also tried at 24 other places. Another learned potential climbed from 32 copies of the lowest tops. DFT tried 1 of the lowest paths, and a lower one may exist. Moves between sites and conformers are taken to be faster than the step. One calculator jumped between all these structures, which is the likely cause of any warning on its trajectory's energy.", "known_errors": ["Against 15 barriers of small molecules on Ru, Rh, Ir and NiAl, derived from measurements (three are those of functionals that match molecular beams, one of them RPBE), the mean absolute error was 0.41 eV (46% of the mean size) in rev-vdW-DF2, 0.50 (55%) in r²SCAN+rVV10, 0.35 (39%) in optB88-vdW and 0.16 (18%) in RPBE. On average rev-vdW-DF2 put the 7 from the gas 0.56 eV (77%) too low, the 5 splittings on the surface 0.29 eV (31%) too low and the 3 recombinations 0.28 eV (22%) too high. In rev-vdW-DF2, 29 differences between them of over 0.2 eV (0.87 on average) were 58% off, and 86% had the right sign. So rev-vdW-DF2 missed our pass mark (0.2 eV and 25%, with differences under 50% off and 85% right in sign). RPBE met it. Trends between faces are barely tested. No measured case had a halogen, a precursor or a large ligand, or was on Mo or a silicide.", "A random 162 steps were searched again on PET-MAD alone, about three times as hard and from another seed. In rev-vdW-DF2 its top was over 0.1 eV lower (about 14% of a typical barrier) in 24, and that much higher in 11. Only 10 of the lower ones were converged saddles that lead to the products, and those were at most 0.5 eV lower.", "As a test of the program alone, VASP made r²SCAN+rVV10 single points on the same structures for 1099 steps of smaller fragments without spin. Its barriers differed from our DFT code's by a mean 0.004 eV (0.6% of their mean size), and by at most 0.03."], "outcome": "The top is a saddle that was converged on DFT's forces, with a negative curvature along its mode. DFT relaxations from its two sides gave the structures before and after it. Those could stop at 0.05 eV/Å, so either may be a shelf and no true minimum.", "top_above_the_reactants_eV": {"rev-vdW-DF2": 0.21, "r²SCAN+rVV10": 0.16, "optB88-vdW": 0.25, "RPBE": 0.22, "range": "0.09 eV, 43% of their mean size (0.09 eV without RPBE)"}, "reaction_energy_eV": {"rev-vdW-DF2": -1.26, "r²SCAN+rVV10": -1.22, "optB88-vdW": -1.21, "RPBE": -1.31, "range": "0.10 eV, 8% of their mean size (0.05 eV without RPBE)", "signs": "agree"}, "rates": {"about": "By transition-state theory, at kT/h over the highest in free energy of the top and the two sides, with no tunnelling, diffusion or count of equivalent paths. Where two fragments meet, a constant is per site, and is to be multiplied by both coverages. The adsorbate's atoms vibrate harmonically on a rigid slab, with imaginary modes and those under 50 cm⁻¹ raised to that, which understates the entropy of what is loosely bound.", "°C": [200, 300, 400], "forward": {"rev-vdW-DF2_zero_point_change_to_the_top_eV": -0.07, "rev-vdW-DF2_prefactor_over_the_top_at_300_°C_per_s": "8.0e+12", "log10_rate_constant_per_s": {"rev-vdW-DF2": [11.3, 11.7, 11.9], "r²SCAN+rVV10": [11.8, 12.1, 12.2], "optB88-vdW": [10.9, 11.3, 11.6], "RPBE": [11.2, 11.6, 11.8], "range": [0.9, 0.8, 0.6], "range_without_RPBE": [0.9, 0.8, 0.6]}}, "backward": {"rev-vdW-DF2_zero_point_change_to_the_top_eV": 0.03, "rev-vdW-DF2_prefactor_over_the_top_at_300_°C_per_s": "5.7e+12", "log10_rate_constant_per_s": {"rev-vdW-DF2": [-3.2, -0.4, 1.6], "r²SCAN+rVV10": [-2.3, 0.4, 2.2], "optB88-vdW": [-3.0, -0.2, 1.7], "RPBE": [-3.8, -0.9, 1.1], "range": [1.5, 1.3, 1.1], "range_without_RPBE": [0.9, 0.8, 0.6]}}}, "in_rev-vdW-DF2": {"apart": {"HCO*": "C to 2 Ni; O to 1 Ni", "CO*": "C to 3 Ni", "H*": "H to 3 Ni"}, "along_the_path": {"before": {"eV_against_the_top_on_the_structures_mesh": -0.2, "parting_C1–H2_Å": 1.11, "bonded": "C to 2 Ni; O to 1 Ni"}, "top": {"eV_against_the_top_on_the_structures_mesh": 0.0, "parting_C1–H2_Å": 1.17, "bonded": "C to 3 Ni; O to 1 Ni"}, "after": {"eV_against_the_top_on_the_structures_mesh": -1.48, "parting_C1–H2_Å": 2.95, "bonded": "C to 3 Ni; H to 3 Ni"}}, "at_the_top": {"bonds_to_the_slab_Å": {"C1–Ni(s)": [1.91, 1.96, 2.07], "O3–Ni(s)": [2.06]}, "own_bonds_Å": {"C1–H2": 1.17, "C1–O3": 1.26}, "bader_charge_e": -0.47, "bader_charges_e": {"C1": 0.47, "H2": 0.07, "O3": -1.0}, "work_function_eV": {"clean": 5.33, "with_it": 5.35}, "d_band_centre_of_the_bonded_atoms_when_clean_eV": -1.46, "moment_of_the_cell_μB": {"clean": 41.45, "with_it": 40.21}, "largest_move_of_a_slab_atom_Å": 0.12, "wavenumbers_cm-1": "273i 143 183 285 334 533 1059 1393 2319", "structure_Å": "C1 0.00 0.00 1.42; H2 -0.73 0.79 1.89; O3 0.21 -1.06 2.07; Ni(s) -1.27 0.64 0.08; Ni(s) -0.02 -1.59 0.09; Ni(s) 1.20 0.64 0.08"}}, "run_times": ["a search for a fragment's poses with the learned potential PET-MAD (67 atoms): 330 s on 16 vCPUs (Intel Xeon).", "a search for a step's saddles with the learned potential PET-MAD (67 atoms): 883 s on 16 vCPUs (AMD EPYC).", "rev-vdW-DF2 search for a saddle and its ends in our DFT code, with the learned potential PET-MAD choosing the steps (67 atoms): 1,813 s on 16 vCPUs (Intel Xeon).", "rev-vdW-DF2 relaxation of a slab in our DFT code (64 atoms): 78 s on 16 vCPUs (AMD EPYC).", "rev-vdW-DF2 single point on a slab in our DFT code, with a search for lower electronic states, 3 runs (64 to 67 atoms): 145 to 197 s each on 16 vCPUs (AMD EPYC, Intel Xeon).", "r²SCAN+rVV10 single point on a slab in our DFT code, with a search for lower electronic states, 2 runs (64 to 67 atoms): 550 to 1,006 s each on 16 vCPUs (Intel Xeon).", "optB88-vdW single point on a slab in our DFT code, with a search for lower electronic states, 2 runs (64 to 67 atoms): 153 to 158 s each on 16 vCPUs (AMD EPYC).", "RPBE single point on a slab in our DFT code, with a search for lower electronic states, 2 runs (64 to 67 atoms): 128 to 316 s each on 16 vCPUs (AMD EPYC, Intel Xeon).", "searches for saddles and their ends with a learned potential, and not DFT (67 atoms): 12 s on one shared H100.", "rev-vdW-DF2 force constants of an adsorbate by finite differences in our DFT code (67 atoms): 327 s on 16 vCPUs (AMD EPYC)."]}